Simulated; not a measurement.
{"formula": "KGaThBr6", "space_group": "P-31c", "property": "band gap", "method": {"name": "HSE06, without phonons or spin–orbit coupling, but for the values that name the coupling", "program": "dft"}, "notes": ["HSE06's band edges were sought on its k-mesh, at points where the ground state's bands lie at or near their edges, and where its own levels pointed to a narrower gap. So a place that symmetry doesn't fix is usually taken from those bands, and is only rough.", "The change that spin–orbit coupling makes to the gap is from HSE06 made self-consistent with it.", "Coordinates of k are in the reciprocal axes of the conventional cell."], "structure": {"cell": {"a": 7.727, "c": 13.105}, "sites": [["K", "2b", 0, 0, 0], ["Ga", "2c", "1/3", "2/3", 0.25], ["Th", "2d", "2/3", "1/3", 0.25], ["Br", "12i", 0.0224, 0.3714, 0.6271]], "relaxed_in": "r²SCAN+rVV10", "starting_structure": "a calculated one from the Alexandria database"}, "values": {"band_gap_eV": 4.5, "gap_type": "direct", "valence_top_at": "near k = (0.37, 0, 0)", "conduction_bottom_at": "near k = (0.37, 0, 0)", "least_direct_gap_eV": 4.5, "band_gap_with_spin_orbit_eV": 4.43, "least_direct_gap_with_spin_orbit_eV": 4.43}, "ground_state": {"method": "r²SCAN+rVV10", "program": "dft", "energy_above_hull_meV_per_atom": 74, "band_gap_eV": 3.49, "band_gap_with_spin_orbit_eV": 3.38, "magnetic_order": "none"}, "notes_on_the_results": {"notes": ["The valence bands are as high at a point near k = (0.2, 0.2, 0), to within 0.01 eV.", "The conduction bands are as low at M, to within 0.01 eV."], "on_the_method": {"known_error": "In our tests on ten ionic halides to which it gave 4 to 6 eV, HSE06 was 1.1 to 2.6 eV narrower than the measured band gap."}}, "run_times": {"this_property": ["HSE06 single point with band energies, 2 runs (18 atoms, 12 k-points, bands at 4 k-points): 27 to 30 s each on 16 vCPUs (AMD EPYC).", "HSE06+SOC single point with band energies (18 atoms, 12 k-points, bands at 4 k-points): 5.7 min on 32 vCPUs (Intel Xeon).", "Together these used 3.3 vCPU-hours."]}}